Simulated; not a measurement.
{"formula": "Na3FeH7", "space_group": "P4_2/mnm", "property": "spin–orbit splittings at the band edges", "method": {"name": "r²SCAN with spin–orbit coupling", "program": "dft", "known_error": "In our tests on 11 semiconductors with no atom heavier than tellurium, r²SCAN's split-off energies were typically 5% under the measured ones (in Carrier and Wei, arXiv:cond-mat/0403409), while its gaps are usually too narrow, and its spin splittings have had only one test against measurement (Sakano et al., arXiv:1205.3005)."}, "notes": ["The bands, and so the gap, were made self-consistent with spin–orbit coupling, with no atom moved.", "The crystal has an inversion, which with time reversal keeps every level twofold, so no band's spins are split.", "Coordinates of k are in the reciprocal axes of the conventional cell.", "The remaining notes are on the crystal's structure and ground state.", "The gap in r²SCAN is typically 20 to 30% too narrow, by our tests."], "caution": "The crystal's structure or ground state is in some doubt; see the notes after the results.", "structure": {"cell": {"a": 9.223, "c": 5.059}, "sites": [["Na", "4f", 0.1155, 0.1155, 0], ["Na", "8i", 0.2001, 0.4664, 0], ["Fe", "4g", 0.2013, 0.7987, 0], ["H", "4g", 0.3182, 0.6818, 0], ["H", "8i", 0.0722, 0.6803, 0], ["H", "8j", 0.259, 0.259, 0.2206], ["H", "8j", 0.3907, 0.3907, 0.3087]], "relaxed_in": "r²SCAN", "starting_structure": "a calculated one from the Open Quantum Materials Database"}, "values": {"r²SCAN_gap_without_the_coupling_eV": 2.09, "r²SCAN_gap_with_the_coupling_eV": 2.09, "valence_top_at": "near k = (0, 0, 0.08)", "conduction_bottom_at": "near k = (0, 0, 0.33)", "valence_spin_splitting_meV": 0, "valence_spin_splitting_coefficient_α_eV_Å": 0, "conduction_spin_splitting_meV": 0, "conduction_spin_splitting_coefficient_α_eV_Å": 0}, "ground_state": {"method": "r²SCAN", "program": "dft", "energy_above_hull_meV_per_atom": 0, "magnetic_order": "none"}, "notes_on_the_results": {"notes": ["Without the coupling, neither edge is a threefold level that lies clear of the other bands, so no split-off energy is given.", "The remaining notes are on the crystal's structure and ground state.", "Learned potentials relaxed some other structures of this formula and put them higher, and DFT didn't calculate them, so one may still be lower."]}, "run_times": {"this_property": ["r²SCAN+SOC single point with band energies (44 atoms, 24 k-points, with a search for the band edges over many further k-points): 23 s on 16 vCPUs (Intel Xeon)."]}}